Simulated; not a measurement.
{"formula": "Pb3V2O8", "space_group": "P2_1/c", "property": "electronic permittivity and Born charges", "method": {"name": "HSE06 perturbation theory, with the ions held, on the structure from r²SCAN", "program": "dft", "known_error": "In our tests of HSE06 on 19 crystals without moments, the electronic permittivity was typically 2% from the measured one, and at worst 35% too low."}, "notes": ["The indices and the reflectance, at normal incidence, hold well below the gap and above the vibrations, and the polarisability is by Clausius and Mossotti's relation. A single permittivity is a mean over directions, and the single index and the reflectance follow from the mean electronic permittivity. The principal indices are listed lowest first, and the birefringence is their spread.", "Tensors have x along a and y in the plane of a and b, and a Born tensor is that of the atom at its site's listed position, with a row for each direction of the field. An element's sites are numbered in the structure's order.", "The structure's stability wasn't tested in HSE06.", "The values leave out spin–orbit coupling.", "The remaining notes are on the crystal's structure and ground state.", "In our tests on thirteen oxides of pentavalent V, the gap in r²SCAN was from 13% narrower than the measured one to 30% wider, and more often wider.", "With spin–orbit coupling a gap in r²SCAN is usually too narrow, so it needn't be nearer the real one than the gap without."], "values": {"electronic_permittivity": 4.72, "refractive_index": 2.17, "principal_refractive_indices": [2.137, 2.144, 2.236], "birefringence": 0.099, "reflectance_below_the_gap": 0.137, "electronic_polarisability_Å3_per_formula_unit": 26.7, "electronic_permittivity_tensor": [[4.6, 0, 0.05], [0, 4.57, 0], [0.05, 0, 5.0]], "born_charges_e": [{"site": "Pb1", "mean": 3.55, "tensor": [[3.29, -0.02, -0.03], [-0.1, 3.79, 0.04], [-0.64, -0.01, 3.57]]}, {"site": "Pb2", "mean": 3.6, "tensor": [[4.2, -0.38, 0.35], [0.14, 2.94, 0.58], [0.6, 0.51, 3.67]]}, {"site": "V", "mean": 4.03, "tensor": [[3.57, -0.1, -0.12], [-0.58, 4.02, 0.24], [0.05, -0.09, 4.49]]}, {"site": "O1", "mean": -2.19, "tensor": [[-3.3, -0.33, -1.29], [-0.65, -0.76, -0.31], [-1.52, -0.17, -2.51]]}, {"site": "O2", "mean": -2.42, "tensor": [[-1.21, 0.54, 0.29], [0.68, -2.95, -1.12], [0.3, -1.14, -3.11]]}, {"site": "O3", "mean": -2.32, "tensor": [[-1.54, 0.02, -0.43], [0.12, -3.27, -1.3], [-0.45, -1.64, -2.15]]}, {"site": "O4", "mean": -2.47, "tensor": [[-3.37, -0.51, 1.21], [-0.59, -1.87, 0.34], [1.34, 0.39, -2.16]]}]}, "structure": {"cell": {"a": 7.459, "b": 6.332, "c": 9.411, "beta": 114.83}, "sites": [["Pb", "2a", 0, 0, 0], ["Pb", "4e", 0.3849, 0.0989, 0.7889], ["V", "4e", 0.2038, 0.5195, 0.9027], ["O", "4e", 0.036, 0.044, 0.7245], ["O", "4e", 0.2464, 0.1993, 0.524], ["O", "4e", 0.2772, 0.7381, 0.0176], ["O", "4e", 0.3309, 0.0259, 0.2878]], "relaxed_in": "r²SCAN", "starting_structure": "a calculated one from the Materials Project"}, "ground_state": {"method": "r²SCAN", "program": "dft", "energy_above_hull_meV_per_atom": 0, "magnetic_order": "none"}, "run_times": {"this_property": ["HSE06 single point (26 atoms, 8 k-points): 19 s on 16 vCPUs (Intel Xeon).", "HSE06 DFPT permittivity and Born charges with their ground state (26 atoms, 8 k-points, further k-points of its own for the field's response): 2.3 min on 16 vCPUs (Intel Xeon).", "Together these used 42 vCPU-minutes."]}}